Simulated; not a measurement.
{"formula": "CaNiCu2", "space_group": "R-3m", "property": "plasma frequency and Fermi velocity", "method": {"name": "r²SCAN", "program": "The DFT code and BoltzTraP2 26.3.1", "known_error": "In our tests on 28 metals, its plasma frequencies missed the measured ones by 13% in the median and were mostly too high, most of all in the magnets Fe and FeSn, at 1.7 and 2.6 times the measured."}, "notes": ["BoltzTraP2 interpolated the bands from 2480 irreducible k-points. The sums over the Fermi surface are at 300 K, without spin–orbit coupling. The plasma frequency is Drude's, unscreened. All electrons are taken to have one mean free path λ, which isn't calculated. Correlations that make electrons heavier are left out."], "caution": "The crystal's structure or ground state is in some doubt; see the notes after the results.", "structure": {"cell": {"a": 4.068, "c": 14.572}, "sites": [["Ca", "3a", 0, 0, 0], ["Ni", "3b", 0, 0, 0.5], ["Cu", "6c", 0, 0, 0.1927]], "relaxed_in": "r²SCAN", "starting_structure": "a calculated one from the Alexandria database"}, "values": {"plasma_frequency_eV": 5.36, "rms_fermi_velocity_1e5_m_per_s": 6.32, "resistivity_times_mean_free_path_1e-16_ohm_m2": 11.2, "lowest_plasma_frequency_eV": 3.65, "highest_plasma_frequency_eV": 6.03, "resistivity_times_mean_free_path_along_best_axis_1e-16_ohm_m2": 9.02, "resistivity_times_mean_free_path_along_worst_axis_1e-16_ohm_m2": 22.0}, "ground_state": {"method": "r²SCAN", "program": "dft", "energy_above_hull_meV_per_atom": 61, "magnetic_order": "none"}, "notes_on_the_results": {"notes": ["The plasma frequency is 6.03 eV in the ab plane and 3.65 along c, with a root mean square of 5.36. On their own k-mesh, these sums have 0.48 states per eV and atom at the Fermi level.", "The resistivity times λ is 9.02 × 10⁻¹⁶ Ω m² in the ab plane and 22.0 along c, with a harmonic mean of 11.2.", "The remaining notes are on the crystal's structure and ground state.", "Another structure of this formula, one from OQMD in space group R-3m too but with its atoms arranged differently, lies 43 meV per atom below the crystal."]}, "run_times": {"this_property": ["r²SCAN single point with band energies, 5 runs (4 atoms, 675 k-points): from 9 s (bands at 144 k-points) to 14 s (bands at 320 k-points) on 4 vCPUs (Intel Xeon), summing to 59 s.", "r²SCAN single point with band energies, 3 runs (4 atoms, 675 k-points): from 11 s (bands at 819 k-points) to 12 s (bands at 1,240 k-points) on 16 vCPUs (Intel Xeon), summing to 34 s.", "BoltzTraP2, band interpolation and Boltzmann transport, 4 runs (4 atoms, 3 bands): from 7 s (144 irreducible k-points) to 37 s (2,480 irreducible k-points) on 4 vCPUs (Intel Xeon), summing to 62 s.", "Together these used 17 vCPU-minutes."]}}